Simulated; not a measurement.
{"step": "CH2CN* → CHCN* + H*", "face": "NiSi₂(111)", "about": "Part of a network of reactions for the thermal atomic layer deposition of NiSi2 on itself. The slab was cut from the crystal at rev-vdW-DF2's lattice (a = 5.437 Å), and is 10.9 Å thick, with its lowest 50% of atoms held and Si outermost. In rev-vdW-DF2 it had the lowest surface energy of 18 endings of 9 low-index faces that aren't polar, each in its smallest cell, at chemical potentials midway between those of the film's equilibria with its two neighbouring solids. In rev-vdW-DF2's tests of this slab with Cl, CO and an adatom, a finer k-mesh than the energies' moved an energy of adsorption by up to 0.02 eV (2.5%), a wider cell (where the site was the same) by 0.009 eV (1.1%), and more held layers by 0.01 eV (1.2%), where the percentages are of those energies' mean size.", "method": "Plane-wave PAW DFT in our DFT code. rev-vdW-DF2 made the structures and vibrations, from starts that learned potentials proposed, and r²SCAN+rVV10, optB88-vdW and RPBE are single points on those structures. optB88-vdW is close kin to rev-vdW-DF2, so their agreement shows little, and RPBE has no dispersion, so it binds large fragments too weakly. A star marks what is adsorbed. Each fragment is alone in its cell on a clean face, where a film that grows is crowded and rough. Energies are electronic, with no zero-point energy unless they say so. The slab is Ni36Si72, with its lowest 54 atoms held, in a cell of 1.15 nm² by 27.5 Å, with a dipole correction. Its k-mesh is 2×2 shifted for structures and 3×3 shifted for energies, which are extrapolated from a Gaussian smearing of 0.2 eV. Each energy had a search for lower electronic states. rev-vdW-DF2's also tested for a magnet, and the other methods have spin only where it found one. Wavenumbers are with the slab held still, so by the reduced mass the stretch of a bond to one of its atoms is too low, by up to about half where that atom is much the lighter. Reactants and products are each at their lowest found, and apart, from runs that aren't among those timed here. Atoms count as bonded within 1.22 times the sum of their covalent radii plus 0.1 Å, and hollows of different stacking aren't told apart.", "search": "The learned potential PET-MAD began 18 scans and 40 guesses with the bonds half made, and refined the lowest, which it also tried at 24 other places. Another learned potential climbed from 32 copies of the lowest tops. DFT tried 3 of the lowest paths, and a lower one may exist. Moves between sites and conformers are taken to be faster than the step. One calculator jumped between all these structures, which is the likely cause of any warning on its trajectory's energy.", "known_errors": ["Against 15 barriers of small molecules on Ru, Rh, Ir and NiAl, derived from measurements (three are those of functionals that match molecular beams, one of them RPBE), the mean absolute error was 0.41 eV (46% of the mean size) in rev-vdW-DF2, 0.50 (55%) in r²SCAN+rVV10, 0.35 (39%) in optB88-vdW and 0.16 (18%) in RPBE. On average rev-vdW-DF2 put the 7 from the gas 0.56 eV (77%) too low, the 5 splittings on the surface 0.29 eV (31%) too low and the 3 recombinations 0.28 eV (22%) too high. In rev-vdW-DF2, 29 differences between them of over 0.2 eV (0.87 on average) were 58% off, and 86% had the right sign. So rev-vdW-DF2 missed our pass mark (0.2 eV and 25%, with differences under 50% off and 85% right in sign). RPBE met it. Trends between faces are barely tested. No measured case had a halogen, a precursor or a large ligand, or was on Mo or a silicide.", "A random 162 steps were searched again on PET-MAD alone, about three times as hard and from another seed. In rev-vdW-DF2 its top was over 0.1 eV lower (about 14% of a typical barrier) in 24, and that much higher in 11. Only 10 of the lower ones were converged saddles that lead to the products, and those were at most 0.5 eV lower.", "As a test of the program alone, VASP made r²SCAN+rVV10 single points on the same structures for 1099 steps of smaller fragments without spin. Its barriers differed from our DFT code's by a mean 0.004 eV (0.6% of their mean size), and by at most 0.03."], "outcome": "The top is a saddle that was converged on DFT's forces, with a negative curvature along its mode. DFT relaxations from its two sides gave the structures before and after it. Those could stop at 0.05 eV/Å, so either may be a shelf and no true minimum.", "top_above_the_reactants_eV": {"rev-vdW-DF2": 1.22, "r²SCAN+rVV10": 1.27, "optB88-vdW": 1.24, "RPBE": 1.35, "range": "0.13 eV, 10% of their mean size (0.05 eV without RPBE)"}, "reaction_energy_eV": {"rev-vdW-DF2": 0.33, "r²SCAN+rVV10": 0.24, "optB88-vdW": 0.28, "RPBE": 0.39, "range": "0.15 eV, 48% of their mean size (0.09 eV without RPBE)", "signs": "agree"}, "rates": {"about": "By transition-state theory, at kT/h over the highest in free energy of the top and the two sides, with no tunnelling, diffusion or count of equivalent paths. Where two fragments meet, a constant is per site, and is to be multiplied by both coverages. The adsorbate's atoms vibrate harmonically on a rigid slab, with imaginary modes and those under 50 cm⁻¹ raised to that, which understates the entropy of what is loosely bound.", "°C": [200, 300, 400], "forward": {"rev-vdW-DF2_zero_point_change_to_the_top_eV": -0.18, "rev-vdW-DF2_prefactor_over_the_top_at_300_°C_per_s": "3.2e+12", "log10_rate_constant_per_s": {"rev-vdW-DF2": [1.4, 3.4, 4.8], "r²SCAN+rVV10": [0.8, 2.9, 4.4], "optB88-vdW": [1.2, 3.2, 4.6], "RPBE": [0.0, 2.2, 3.8], "range": [1.4, 1.2, 1.0], "range_without_RPBE": [0.6, 0.5, 0.4]}}, "backward": {"rev-vdW-DF2_zero_point_change_to_the_top_eV": -0.07, "rev-vdW-DF2_prefactor_over_the_top_at_300_°C_per_s": "4.8e+12", "log10_rate_constant_per_s": {"rev-vdW-DF2": [3.9, 5.5, 6.6], "r²SCAN+rVV10": [2.4, 4.2, 5.5], "optB88-vdW": [3.2, 4.9, 6.0], "RPBE": [3.1, 4.8, 6.0], "range": [1.5, 1.3, 1.1], "range_without_RPBE": [1.5, 1.3, 1.1]}}}, "in_rev-vdW-DF2": {"apart": {"CH2CN*": "C to 1 Si; N to 1 Si", "CHCN*": "C to 1 Si; N to 1 Si", "H*": "H to 1 Si"}, "along_the_path": {"before": {"eV_against_the_top_on_the_structures_mesh": -1.23, "parting_C1–H2_Å": 1.1, "bonded": "C to 1 Si; N to 1 Si"}, "top": {"eV_against_the_top_on_the_structures_mesh": 0.0, "parting_C1–H2_Å": 1.63, "bonded": "C to 1 Si; H to 1 Si; N to 1 Si"}, "after": {"eV_against_the_top_on_the_structures_mesh": -0.8, "parting_C1–H2_Å": 3.28, "bonded": "C to 1 Si; H to 1 Si; N to 1 Si"}}, "at_the_top": {"bonds_to_the_slab_Å": {"C1–Si(s)": [1.97], "H2–Si(s)": [1.73], "N5–Si(s)": [1.86]}, "own_bonds_Å": {"C1–H3": 1.09, "C1–C4": 1.36, "C4–N5": 1.21}, "bader_charge_e": -1.35, "bader_charges_e": {"C1": -0.55, "H2": -0.14, "H3": 0.1, "C4": 0.74, "N5": -1.5}, "work_function_eV": {"clean": 4.74, "with_it": 4.56}, "largest_move_of_a_slab_atom_Å": 0.3, "wavenumbers_cm-1": "1153i 133 178 255 347 388 496 541 631 888 989 1023 1138 1937 3091", "structure_Å": "C1 0.00 0.00 1.78; H2 -0.96 -1.22 1.28; H3 -0.55 0.47 2.59; C4 1.08 -0.80 1.98; N5 1.93 -1.62 1.73; Si(s) 0.21 0.93 0.05; Si(s) -1.63 -2.24 0.05; Si(s) 2.18 -2.27 0.00"}}, "run_times": ["a search for a fragment's poses with the learned potential PET-MAD (113 atoms): 542 s on 16 vCPUs (AMD EPYC).", "a search for a step's saddles with the learned potential PET-MAD (113 atoms): 1,081 s on 16 vCPUs (AMD EPYC).", "rev-vdW-DF2 search for a saddle and its ends in our DFT code, with the learned potential PET-MAD choosing the steps (113 atoms): 760 s on 16 vCPUs (AMD EPYC).", "rev-vdW-DF2 relaxation of a slab in our DFT code (108 atoms): 33 s on 16 vCPUs (AMD EPYC).", "rev-vdW-DF2 single point on a slab in our DFT code, with a search for lower electronic states, 3 runs (108 to 113 atoms): 26 to 868 s each on 16 vCPUs (AMD EPYC, Intel Xeon).", "r²SCAN+rVV10 single point on a slab in our DFT code, with a search for lower electronic states, 2 runs (108 to 113 atoms): 128 to 175 s each on 16 vCPUs (AMD EPYC).", "optB88-vdW single point on a slab in our DFT code, with a search for lower electronic states, 2 runs (108 to 113 atoms): 47 to 74 s each on 16 vCPUs (AMD EPYC).", "RPBE single point on a slab in our DFT code, with a search for lower electronic states, 2 runs (108 to 113 atoms): 45 to 131 s each on 16 vCPUs (AMD EPYC, Intel Xeon).", "searches for saddles and their ends with a learned potential, and not DFT (113 atoms): 6 s on one shared H100.", "rev-vdW-DF2 force constants of an adsorbate by finite differences in our DFT code (113 atoms): 1,234 s on 16 vCPUs (Intel Xeon)."]}